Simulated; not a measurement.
{"conductor": "Co (fcc)", "space_group": "Fm-3m (225)", "shape": "a free-standing (111) film", "atoms_in_the_bare_cut's_repeat": "Co5", "nominal_thickness_nm_at_PBEsol's_lattice": 1.0, "series": ["The (111) films of Co (fcc)", "Conductors' bare films of about 1.15 nm in thickness"], "about": "The ballistic conductance counts the channels that are open along the current, with the atoms at rest. It's the most that this perfect periodic structure could pass, with ideal contacts, and isn't a resistivity: a real line conducts far less once it's longer than a mean free path, and roughness can scatter its surface's states most.", "method": "Plane-wave PAW DFT in VASP, in PBEsol, r²SCAN and RPBE, at 450 eV, with the datasets Co, about 15 Å of vacuum and no dipole correction. The structure is PBEsol's, and in r²SCAN and RPBE it's scaled evenly to that method's own bulk volume, without being relaxed again. The self-consistent run, which gives the work function, has a Gaussian smearing of 0.06 eV, and k-points that span 60 Å or more. In its fixed potential we took the bands and their slopes at 980 k-points in PBEsol, on a mesh that is 2 times as fine near the Fermi level. Our own script then continued each level linearly across its cell of that mesh, found the chemical potential at 300 K, and averaged the number of open channels over the electrons' energies. The bulk's values are calculated likewise, along the same direction. The nominal thickness is that of a layer that holds the conductor's atoms at the bulk's mean volume for an atom. The excess energy is at 0 K, over as much of the bulk crystal as its atoms make. 1 fΩ m² is 10⁻¹⁵ Ω m², and one quantum is 77.5 µS.", "structure_found_by": "It's a flat cut through the crystal. It keeps PBEsol's bulk lattice along its plane, in the shortest repeat. PBEsol relaxed all its atoms, both as cut and from a shaken start with no symmetry. The shaken one ended no lower, to within 4 meV, so PBEsol then relaxed the other. Longer repeats and other packings weren't searched, so it needn't be the lowest form, and a real film might reconstruct or break up. PBEsol's relaxation has 0.1 eV of smearing, and k-points that span 40 Å or more. With those it also tried a start with parallel moments and one with mixed signs, and larger moments where a start didn't settle. As in the bulk, it was relaxed with moments, and the lowest state was kept. The other methods start from its moments. Each method's final run also started from larger moments, whose state is taken, with no further relaxation, if it's over 3 meV lower. Another magnetic order may be lower still.", "tests": "Our sums gave free electrons' exact conductance within 1% in one, two and three dimensions, but they can miscount at a node or a small gap, usually upwards, unless the mesh there is very fine. Several metals' bulk conductances are within about 1% of those that a second code, our DFT code, gave by another method, and CoSi's and CuAl2's within 3%. A finer mesh moved most tested bulks' by at most about 1%. In seven films, of Cu, Ru, Mo, NiAl, MoP, CoSi and NbAs, a cutoff of 600 eV, 5 Å more vacuum, denser k-points or a finer mesh for the bands moved r²SCAN's conductance by at most 1.1%, its excess energy by 0.4% and its work function by 0.03 eV (0.7%). ", "lab_check": "The conductance hasn't been checked against measurements. The work functions missed our check, on 24 clean faces of ten elements, in films of 1.5 nm or more, against Derry, Kern and Worth's recommended values (as arXiv:1902.07811 quotes them). On average r²SCAN's were 0.28 eV (5.9%) off, PBEsol's 0.20 eV (4.2%) and RPBE's 0.41 eV (8.7%), mostly too low, where our mark was 5%. Their changes between faces were 38 to 43% off, against a mark of 35%, though about 89% had the right sign.", "doubts": ["Some of these results are doubtful; see the notes after them."], "results": {"PBEsol": {"ballistic_conductance_along": {"[10-1]": {"in_quanta_of_2e2_over_h_per_nm_of_width": 18.1, "per_area_of_the_cross_section_per_fOhm_m2": 1.4, "the_bulk's_per_fOhm_m2": 1.66, "over_the_bulk's": 0.843, "quanta_with_the_chemical_potential_shifted_by_eV": {"-0.2": 15.4, "-0.1": 15.7, "+0.1": 17.6, "+0.2": 17.3}, "percent_in_the_up_spin": 38, "conductivity_over_the_bulk's_if_all_states_had_one_lifetime": 0.776}, "[1-21]": {"in_quanta_of_2e2_over_h_per_nm_of_width": 17.5, "per_area_of_the_cross_section_per_fOhm_m2": 1.36, "the_bulk's_per_fOhm_m2": 1.68, "over_the_bulk's": 0.81, "quanta_with_the_chemical_potential_shifted_by_eV": {"-0.2": 14.8, "-0.1": 15.2, "+0.1": 17.0, "+0.2": 16.6}, "percent_in_the_up_spin": 37, "conductivity_over_the_bulk's_if_all_states_had_one_lifetime": 0.776}}, "density_of_states_at_the_chemical_potential_per_eV_and_atom_of_the_conductor": 1.72, "the_bulk's_density_of_states": 1.17, "work_function_eV": 5.17, "excess_energy_eV_per_atom": 0.323, "excess_energy_per_nominal_surface_J_m2": 2.49, "moments_in_the_atoms'_spheres_muB": {"least": 1.59, "most": 1.7, "sum": 8.25}}, "r²SCAN": {"lengths_scaled_by": 1.0144, "ballistic_conductance_along": {"[10-1]": {"in_quanta_of_2e2_over_h_per_nm_of_width": 15.5, "per_area_of_the_cross_section_per_fOhm_m2": 1.18, "the_bulk's_per_fOhm_m2": 1.3, "over_the_bulk's": 0.91, "quanta_with_the_chemical_potential_shifted_by_eV": {"-0.2": 15.6, "-0.1": 15.6, "+0.1": 15.7, "+0.2": 15.4}, "percent_in_the_up_spin": 50, "conductivity_over_the_bulk's_if_all_states_had_one_lifetime": 0.88}, "[1-21]": {"in_quanta_of_2e2_over_h_per_nm_of_width": 14.6, "per_area_of_the_cross_section_per_fOhm_m2": 1.12, "the_bulk's_per_fOhm_m2": 1.27, "over_the_bulk's": 0.881, "quanta_with_the_chemical_potential_shifted_by_eV": {"-0.2": 14.8, "-0.1": 14.6, "+0.1": 15.0, "+0.2": 14.7}, "percent_in_the_up_spin": 49, "conductivity_over_the_bulk's_if_all_states_had_one_lifetime": 0.88}}, "density_of_states_at_the_chemical_potential_per_eV_and_atom_of_the_conductor": 0.667, "the_bulk's_density_of_states": 0.623, "work_function_eV": 5.08, "excess_energy_eV_per_atom": 0.317, "excess_energy_per_nominal_surface_J_m2": 2.38, "moments_in_the_atoms'_spheres_muB": {"least": 1.86, "most": 1.91, "sum": 9.44}}, "RPBE": {"lengths_scaled_by": 1.0254, "ballistic_conductance_along": {"[10-1]": {"in_quanta_of_2e2_over_h_per_nm_of_width": 16.7, "per_area_of_the_cross_section_per_fOhm_m2": 1.26, "the_bulk's_per_fOhm_m2": 1.59, "over_the_bulk's": 0.792, "quanta_with_the_chemical_potential_shifted_by_eV": {"-0.2": 15.5, "-0.1": 15.3, "+0.1": 17.2, "+0.2": 16.8}, "percent_in_the_up_spin": 42, "conductivity_over_the_bulk's_if_all_states_had_one_lifetime": 0.793}, "[1-21]": {"in_quanta_of_2e2_over_h_per_nm_of_width": 16.1, "per_area_of_the_cross_section_per_fOhm_m2": 1.22, "the_bulk's_per_fOhm_m2": 1.6, "over_the_bulk's": 0.763, "quanta_with_the_chemical_potential_shifted_by_eV": {"-0.2": 14.7, "-0.1": 14.6, "+0.1": 16.5, "+0.2": 16.0}, "percent_in_the_up_spin": 41, "conductivity_over_the_bulk's_if_all_states_had_one_lifetime": 0.793}}, "density_of_states_at_the_chemical_potential_per_eV_and_atom_of_the_conductor": 1.55, "the_bulk's_density_of_states": 1.24, "work_function_eV": 4.81, "excess_energy_eV_per_atom": 0.255, "excess_energy_per_nominal_surface_J_m2": 1.87, "moments_in_the_atoms'_spheres_muB": {"least": 1.71, "most": 1.78, "sum": 8.71}}}, "agreement_on_the_conductance_per_area": {"[10-1]": {"range_across_methods_as_percent_of_their_mean": 17, "it_is": "below the bulk's in every method"}, "[1-21]": {"range_across_methods_as_percent_of_their_mean": 20, "it_is": "below the bulk's in every method"}}, "inside_the_film": {"about": "In PBEsol. The shares of the conductance along [10-1] weigh each state by its projections on the atoms' spheres, which favour d orbitals.", "layers": 5, "spacings_of_the_top_layers_in_the_bulk_and_here_A": [[1.999, 1.942], [1.999, 2.019], [1.999, 2.019]], "percent_of_the_conductance_by_layer_from_the_top": [["Co", 20.7], ["Co", 16.5], ["Co", 25.5], ["Co", 16.5], ["Co", 20.7]]}, "structure_in_PBEsol": {"repeat_A": [[2.4482, 0.0, 0.0], [1.2241, 2.1202, 0.0]], "currents'_directions": {"[10-1]": [1.0, 0.0, 0.0], "[1-21]": [0.0, -1.0, 0.0]}, "atoms_A": [["Co", 1.224, 0.707, 7.539], ["Co", 0.0, 0.0, 9.481], ["Co", 2.448, 1.413, 11.5], ["Co", 1.224, 0.707, 13.519], ["Co", 0.0, 0.0, 15.461]], "their_moments_muB": [1.71, 1.64, 1.59, 1.64, 1.71]}, "notes_on_the_results": {"doubts": ["A start with moments didn't settle or gave no result, so a lower magnetic state may be missed."]}, "run_times": ["PBEsol relaxation of a bulk crystal, in VASP, 2 runs (1 atoms): 10 to 25 s each on 16 vCPUs (AMD EPYC).", "PBEsol bands of a bulk crystal, in VASP (1 atoms): 62 s on 16 vCPUs (AMD EPYC).", "r²SCAN relaxation of a bulk crystal, in VASP, 2 runs (1 atoms): 33 to 88 s each on 16 vCPUs (AMD EPYC, Intel Xeon).", "r²SCAN bands of a bulk crystal, in VASP (1 atoms): 615 s on 16 vCPUs (Intel Xeon).", "RPBE relaxation of a bulk crystal, in VASP, 2 runs (1 atoms): 8 to 26 s each on 16 vCPUs (AMD EPYC, Intel Xeon).", "RPBE bands of a bulk crystal, in VASP (1 atoms): 93 s on 16 vCPUs (AMD EPYC).", "PBEsol relaxation of a film, in VASP, 3 runs (5 atoms): 93 to 330 s each on 16 vCPUs (AMD EPYC).", "PBEsol single point of a film, in VASP, 4 runs (5 atoms): 40 to 463 s each on 16 vCPUs (AMD EPYC, Intel Xeon).", "PBEsol bands of a film, in VASP (5 atoms): 716 s on 16 vCPUs (AMD EPYC).", "PBEsol single point of a bulk crystal, in VASP (1 atoms): 74 s on 16 vCPUs (AMD EPYC).", "r²SCAN bands of a film, in VASP (5 atoms): 2,518 s on 16 vCPUs (AMD EPYC).", "r²SCAN single point of a film, in VASP (5 atoms): 447 s on 16 vCPUs (AMD EPYC).", "r²SCAN single point of a bulk crystal, in VASP (1 atoms): 215 s on 16 vCPUs (AMD EPYC).", "RPBE bands of a film, in VASP (5 atoms): 528 s on 16 vCPUs (AMD EPYC).", "RPBE single point of a film, in VASP (5 atoms): 82 s on 16 vCPUs (AMD EPYC).", "RPBE single point of a bulk crystal, in VASP (1 atoms): 97 s on 16 vCPUs (AMD EPYC)."]}